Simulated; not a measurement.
{"material": "amorphous Hf₆₄Al₂₅Y₁₁ oxide", "family": "amorphous high-κ oxides", "design": {"base": "Hf", "second": "Y", "second_percent": 11, "third": "Al", "third_percent": 25, "fourth": null, "fourth_percent": 0, "nitrogen": 0}, "nominal_atomic_percent": {"Al": 8.87, "Hf": 22.7, "O": 64.54, "Y": 3.9}, "method": "The learned potential PET-MAD-S 1.6 cooled 6 melts of about 100 atoms (starting temperature 4100 to 4500 K) at 91 to 99 K/ps, with its pressure corrected to DFT's, to 45% of their starting temperature, and then to 300 K in a few ps. r²SCAN+rVV10 then relaxed each glass's atoms and volume at 0 K. Springs kept the hot anions from pairing. So fast a quench leaves more disorder than a real glass has, and the composition may really crystallise or unmix. VASP then calculated the cells in r²SCAN+rVV10 at one k-point, without spin. A cell counts as relaxed if no force is over 0.15 eV/Å. A learned potential proposes how the ions follow a strain or a field, and directions in which it slides are pinned. That can leave one cell's modulus a fifth too high. The moduli are Voigt's averages, an upper bound. Neighbours are counted within 1.32 times the cation's usual distance to its three nearest anions, and their means are over the cations. The mean bond length averages each kind of bond's median. The formation energy is from the elements' crystals and molecules, whose runs had their own cutoff and k-meshes, with no correction. The electrons' responses are plain r²SCAN's. The spectrum is of independent electrons on a finer mesh, with the empty bands raised by HSE06's shift. Tauc's line is fitted where α is 30,000 to 200,000 per cm, and no gap is given where it ends well below the cells' lowest transitions. The index is at 633 nm, from ε∞ in a finite field, with that spectrum's dispersion.", "check_against_measurements": {"summary": "Against measurements on dense films and bulk glasses of oxides and oxynitrides, this method's mean error, and its root-mean-square error in a change, were: density 1% low and 5% (45 cases); Young's modulus 18% low and 21% (29 cases); index 1% high and 3% (34 cases); dielectric constant κ 3% low and 37% (76 cases); Tauc gap 13% low and 23% (31 cases, and 1 with no value). Over amorphous materials of all sorts, they were 1% high and 2% for 50 bond lengths, and 1% high and 13% for 53 coordination numbers. No formation energy or thermal conductivity was compared.", "properties": {"density": {"bar": "met", "least_change_taken_as_resolved": "12%"}, "Young's modulus": {"bar": "missed, with an error in a change of 21% (23% among films), against a bar of 11% and 64% for predicting no change", "least_change_taken_as_resolved": "26%"}, "refractive index": {"bar": "missed, with an error in a change of 4.1% among films, against a bar of 3.5% and 19% for predicting no change", "least_change_taken_as_resolved": "7%"}, "dielectric constant κ": {"bar": "missed, with an error in a change of 37% (45% among films), against a bar of 15% and 90% for predicting no change", "least_change_taken_as_resolved": "57%"}, "Tauc gap": {"bar": "missed, with an error in a change of 23%, against a bar of 9% and 39% for predicting no change", "least_change_taken_as_resolved": "26%"}, "mean bond length": {"bar": "missed, with an error in a change of 2.7% among films, against a bar of 2% and 22% for predicting no change", "least_change_taken_as_resolved": "4%"}, "mean coordination number": {"bar": "missed, with an error in a change of 13% (15% among films), against a bar of 10% and 69% for predicting no change", "least_change_taken_as_resolved": "17%"}}}, "density_g_per_cm3": {"mean": 7.749, "standard_error": 0.066, "cells": 6}, "youngs_modulus_gpa": {"mean": 151.733, "standard_error": 5.582, "cells": 6}, "refractive_index": {"mean": 1.995, "standard_error": 0.009, "cells": 4}, "static_dielectric_constant": {"mean": 17.007, "standard_error": 0.463, "cells": 4}, "tauc_gap_ev": {"mean": 5.586, "standard_error": 0.047, "cells": 4}, "mean_coordination": {"mean": 5.962, "standard_error": 0.054, "cells": 6}, "mean_bond_length_angstrom": {"mean": 2.073, "standard_error": 0.007, "cells": 6}, "formation_energy_ev_per_atom": {"mean": -3.629, "standard_error": 0.011, "cells": 6}, "reuss_lower_bound_on_youngs_modulus_gpa": 140.651, "neighbours": {"Al": {"O": {"number": 4.604, "median_distance_angstrom": 1.81}}, "Hf": {"O": {"number": 6.36, "median_distance_angstrom": 2.105}}, "O": {"Al": {"number": 0.632, "median_distance_angstrom": 1.81}, "Hf": {"number": 2.241, "median_distance_angstrom": 2.105}, "Y": {"number": 0.402, "median_distance_angstrom": 2.307}}, "Y": {"O": {"number": 6.739, "median_distance_angstrom": 2.307}}}, "spectrum": {"note": "Near and below the gap it includes the defect states that so fast a quench leaves.", "photon_energy_ev": [4.6, 5.1, 5.6, 6.1, 6.6, 7.1, 7.6, 8.1, 8.6], "epsilon_2": [0.0, 0.0, 0.032, 0.298, 1.012, 2.24, 3.539, 4.406, 4.814]}, "notes_on_the_results": {"remarks": ["HSE06's highest filled and lowest empty levels at Γ, which may be a defect's, lie 5.68, 5.38, 5.56, 5.37 eV apart in the cells. It puts the six levels on each side of the gap 1.11 eV further apart, on average, than r²SCAN does.", "Tauc's line is fitted to the cells' mean r²SCAN spectrum of independent electrons, raised by that much, where α is 30,000 to 200,000 cm⁻¹. α first reaches 10,000 cm⁻¹ at 5.75 eV and 100,000 cm⁻¹ at 6.45 eV.", "The cells' own indices are 2.018, 1.996, 1.995, 1.973, and those cells' mean density is 7.760 g/cm³."]}, "run_times": ["melt and quench on the learned potential PET-MAD-S 1.6 (with VASP's single points, to correct its pressure), 6 runs (96 to 104 atoms): 8,055 to 9,783 s each on 4 vCPUs (AMD EPYC).", "r²SCAN+rVV10 relaxation in VASP, 6 runs (96 to 104 atoms): 339 to 1,042 s each on 16 vCPUs (AMD EPYC).", "r²SCAN response to a field in VASP, 4 runs (96 to 104 atoms): 1,541 to 1,902 s each on 16 vCPUs (AMD EPYC).", "r²SCAN+rVV10 force constants in VASP, 4 runs (96 to 104 atoms): 628 to 713 s each on 16 vCPUs (AMD EPYC).", "r²SCAN+rVV10 elastic constants in VASP, 6 runs (96 to 104 atoms): 785 to 1,070 s each on 16 vCPUs (AMD EPYC, Intel Xeon).", "HSE06 levels in VASP, 4 runs (96 to 104 atoms): 148 to 355 s each on 16 vCPUs (AMD EPYC, Intel Xeon).", "r²SCAN optical spectrum in VASP, 4 runs (96 to 104 atoms): 600 to 978 s each on 16 vCPUs (AMD EPYC)."]}